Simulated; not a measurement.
{"conductor": "RhAl (CsCl type)", "boundary": "Σ31 (7-32)[11-2] symmetric tilt boundary", "disorientation_deg": 52.2, "series": ["The resistance of grain boundaries in RhAl (CsCl type): symmetric tilt about [11-2]", "The resistance of the Σ31 (7-32)[11-2] symmetric tilt boundary in cubic conductors"], "method": "Landauer transmission at zero bias between two semi-infinite perfect crystals, from plane-wave PAW DFT in our DFT code, in r²SCAN, PBEsol and LAK (the meta-GGA of Lebeda, Aschebrock and Kümmel), all on one structure. The junction's potential comes from a slab of 256 atoms, with about 15 Å or more of each crystal, k-points that span 57 Å or more, Fermi–Dirac occupations at 300 K and no search for lower electronic states. Each crystal's potential comes from a bulk run of its own. The plane waves fade out smoothly around 450 eV in r²SCAN, 360 eV in PBEsol and 570 eV in LAK. The conductance per area, G, is averaged over the electrons' energies at 300 K, with the atoms at rest, and is summed over 542 inequivalent k-points in r²SCAN, which the program refined. With G₁ and G₂ the perfect crystals' ballistic conductances, the specific resistance is 1/G − (1/G₁ + 1/G₂)/2, a formula that takes the arriving electrons' directions to be randomised. 1 fΩ m² is 10⁻¹⁵ Ω m². In r²SCAN, PBEsol and LAK we left out the program's second self-consistent run, at 300 K and on refined k-points.", "structure_found_by": "The clean boundary is flat, ordered and at 0 K. 423 trials on interatomic potentials, ranked by the learned potential PET-MAD, proposed its forms, at the crystal's own composition. r²SCAN relaxed the best in a periodic bicrystal, whose boundaries are about 13 Å apart, and this is the lowest that ended soundly, or the simplest that ties with it. It was then set between two perfect crystals at r²SCAN's lattice, which were held at the offset of that bicrystal's grains, and r²SCAN relaxed the 19 Å between them again, in a slab with about 7 Å or more of each.", "tests": "On 15 ordered grain boundaries in 11 conductors, 25 Å of each crystal in the slab changed the resistance by at most 0.5%. Relaxing a region about 10 Å thicker around each of those boundaries changed its resistance by at most 2%. As a second code, SIESTA with TBtrans repeated 200 of our smaller ordered boundaries in PBEsol, on the same structures and by the same formula. Of those, 95 had a guest, and 183 were drawn at random. It gave no result on 2 more. Our DFT code's whole resistance differed from SIESTA's by a median 1.3%, and by at most 20%.", "lab_check": "We found no usable measurement of the resistance of a boundary or fault in such a compound. On elemental metals' clean boundaries this method missed its lab check, as in earlier studies, since real polycrystals resisted up to several times as much.", "doubts": ["Some of these results are doubtful; see the notes after them."], "results": {"r²SCAN": {"specific_resistance_fOhm_m2": 3.67, "conductance_per_fOhm_m2": 0.1678, "perfect_crystal's_ballistic_conductance_per_fOhm_m2": 0.437, "percent_of_channels_reflected": 61.6, "program's_estimate_of_the_k_sum's_error_in_the_conductance_percent": 0.7}, "PBEsol": {"specific_resistance_fOhm_m2": 3.51, "conductance_per_fOhm_m2": 0.174, "perfect_crystal's_ballistic_conductance_per_fOhm_m2": 0.447, "percent_of_channels_reflected": 61.1, "program's_estimate_of_the_k_sum's_error_in_the_conductance_percent": 0.7}, "LAK": {"specific_resistance_fOhm_m2": 3.97, "conductance_per_fOhm_m2": 0.1578, "perfect_crystal's_ballistic_conductance_per_fOhm_m2": 0.422, "percent_of_channels_reflected": 62.6, "program's_estimate_of_the_k_sum's_error_in_the_conductance_percent": 0.7}}, "range_across_methods_as_percent_of_their_mean": 12.3, "resistivity_that_one_such_boundary_across_a_line_every_10_nm_would_add_uOhm_cm": {"r²SCAN": 36.7, "PBEsol": 35.1, "LAK": 39.7}, "copper_calculated_likewise": {"boundary": "Σ5 (210)[001] symmetric tilt boundary", "specific_resistance_fOhm_m2": {"r²SCAN": 0.142, "PBEsol": 0.14, "LAK": 0.146}, "this_boundary's_over_that": {"r²SCAN": 26, "PBEsol": 25, "LAK": 27}}, "the_boundary": {"about": "In r²SCAN, for the clean boundary in the periodic bicrystal. A bond joins unlike atoms within 3.22 Å. An atom is disturbed if its neighbours lie, as a root mean square, over a tenth of the shortest bond from their places in either grain.", "lattice_constants_A": [2.979, 2.979, 2.979], "energy_J_m2": 1.636, "excess_volume_A3_per_A2": 0.43, "repeat's_area_A2": 69.9, "the_boundary's_plane_is": "no mirror or glide plane", "disturbed_atoms_per_nm2": 38.7, "net_bonds_missing_per_nm2": 15.7, "shortest_distances_A": {"bicrystal": {"Al–Al": 2.59, "Al–Rh": 2.35, "Rh–Rh": 2.62}, "bulk": {"Al–Al": 2.98, "Al–Rh": 2.58, "Rh–Rh": 2.98}}}, "its_electrons": {"method": "r²SCAN", "percent_reflected_at_0.15_eV_below_the_Fermi_level_at_it_and_0.15_eV_above": [61, 61, 64], "least_and_most_Bader_charge_e": {"between_the_crystals": {"Al": [1.76, 2.15], "Rh": [-2.8, -1.71]}, "in_the_lower_crystal": {"Al": 2.15, "Rh": -2.14}}}, "structure": {"repeat_in_the_plane_A": [[7.2959, 0.0, 0.0], [2.432, 9.5747, 0.0]], "lower_crystal": {"fills_the_heights_below_A": 3.117, "vectors_A": [[-7.2959, 0.0, 0.0], [-2.432, -9.5747, 0.0], [1.216, -4.0152, 0.3783]], "atoms_A": [["Rh", 3.018, 2.085, 6.332], ["Al", 3.018, 4.401, 7.467]]}, "atoms_between_A": [["Al", 6.671, 0.699, 3.304], ["Rh", 7.89, 5.486, 3.312], ["Al", 3.025, 6.256, 3.685], ["Rh", 1.812, 1.472, 3.689], ["Al", 4.245, 2.243, 4.063], ["Rh", 5.452, 7.027, 4.053], ["Al", 7.888, 7.804, 4.445], ["Rh", 6.675, 3.018, 4.435], ["Al", 1.817, 3.791, 4.824], ["Rh", 3.033, 8.577, 4.814], ["Al", 5.462, 9.349, 5.213], ["Rh", 4.24, 4.56, 5.192], ["Al", 6.675, 5.336, 5.583], ["Rh", 5.462, 0.549, 5.564], ["Al", 0.608, 1.318, 5.96], ["Rh", 1.824, 6.108, 5.955], ["Rh", 3.038, 2.099, 6.324], ["Al", 4.255, 6.885, 6.345], ["Rh", 6.675, 7.649, 6.683], ["Al", 5.469, 2.865, 6.721], ["Al", 9.134, 8.428, 7.073], ["Rh", 7.907, 3.636, 7.076], ["Rh", 4.26, 9.204, 7.483], ["Al", 3.031, 4.429, 7.526], ["Rh", 5.458, 5.184, 7.811], ["Al", 4.241, 0.399, 7.867], ["Rh", 6.702, 1.16, 8.188], ["Al", 7.923, 5.944, 8.229], ["Al", 1.865, 1.962, 8.604], ["Rh", 3.064, 6.764, 8.613], ["Rh", 4.267, 2.721, 8.951], ["Al", 5.467, 7.503, 9.038], ["Rh", 7.934, 8.28, 9.267], ["Al", 6.733, 3.499, 9.337], ["Rh", 1.879, 4.303, 9.786], ["Al", 3.027, 9.077, 9.908], ["Rh", 3.039, 0.253, 10.164], ["Al", 4.249, 5.051, 10.232], ["Rh", 6.684, 5.786, 10.377], ["Al", 5.473, 0.99, 10.426], ["Rh", 0.699, 1.866, 10.788], ["Al", 1.964, 6.639, 10.882], ["Rh", 4.297, 7.369, 11.341], ["Al", 3.088, 2.578, 11.377], ["Rh", 5.54, 3.302, 11.476], ["Al", 6.858, 8.123, 11.486], ["Al", 6.715, 1.361, 12.719], ["Rh", 7.92, 6.253, 12.773], ["Rh", 4.334, 0.748, 12.784], ["Al", 5.569, 5.554, 12.792], ["Al", 4.316, 9.532, 12.806], ["Al", 7.997, 3.75, 12.864], ["Rh", 3.163, 4.712, 12.862], ["Rh", 9.261, 8.668, 13.601], ["Al", 6.75, 8.01, 14.075], ["Rh", 5.57, 3.2, 14.094], ["Al", 3.117, 2.483, 14.216], ["Rh", 4.321, 7.226, 14.308], ["Rh", 0.733, 1.662, 14.731], ["Al", 1.975, 6.369, 14.728], ["Al", 5.546, 0.835, 15.083], ["Rh", 6.718, 5.641, 15.197], ["Al", 4.284, 4.907, 15.376], ["Rh", 3.086, 0.134, 15.439], ["Rh", 1.886, 4.098, 15.795], ["Al", 3.1, 8.906, 15.793], ["Al", 6.763, 3.329, 16.227], ["Rh", 7.967, 8.121, 16.271], ["Al", 5.505, 7.349, 16.558], ["Rh", 4.308, 2.563, 16.622], ["Al", 1.888, 1.799, 16.971], ["Rh", 3.087, 6.573, 16.997], ["Al", 7.952, 5.788, 17.349], ["Rh", 6.736, 1.008, 17.385], ["Al", 4.291, 0.246, 17.704], ["Rh", 5.498, 5.024, 17.772], ["Al", 3.072, 4.251, 18.067], ["Rh", 4.298, 9.043, 18.106], ["Rh", 7.946, 3.48, 18.496], ["Al", 9.163, 8.27, 18.497], ["Al", 5.504, 2.71, 18.86], ["Rh", 6.721, 7.5, 18.874], ["Al", 4.296, 6.722, 19.243], ["Rh", 3.074, 1.936, 19.257], ["Al", 0.645, 1.162, 19.623], ["Rh", 1.857, 5.947, 19.632], ["Al", 6.718, 5.18, 19.996], ["Rh", 5.501, 0.391, 20.015], ["Al", 5.505, 9.193, 20.373], ["Rh", 4.28, 4.403, 20.392], ["Al", 1.855, 3.632, 20.758], ["Rh", 3.072, 8.418, 20.763], ["Al", 7.93, 7.646, 21.134], ["Rh", 6.718, 2.862, 21.135], ["Al", 4.284, 2.087, 21.522], ["Rh", 5.5, 6.874, 21.515]], "upper_crystal": {"fills_the_heights_above_A": 21.707, "vectors_A": [[7.2959, 0.0, 0.0], [2.432, 9.5747, 0.0], [-1.216, 4.0152, 0.3783]], "atoms_A": [["Rh", 6.71, 7.49, 18.87], ["Al", 6.71, 5.173, 20.005]]}}, "notes_on_the_results": {"doubts": ["In the transmission's longer slab r²SCAN leaves a force of 0.11 eV/Å on a relaxed atom."]}, "run_times": ["r²SCAN relaxation between two leads, in our DFT code (172 atoms): 153 s on 32 vCPUs (AMD EPYC).", "r²SCAN transmission in our DFT code (256 atoms): 9,955 s on 32 vCPUs (AMD EPYC 9755).", "PBEsol transmission in our DFT code (256 atoms): 3,825 s on 32 vCPUs (AMD EPYC).", "LAK transmission in our DFT code, in which at least one calculation stopped for want of memory: 609 s on 32 vCPUs (AMD EPYC).", "LAK transmission in our DFT code (256 atoms): 8,518 s on 32 vCPUs (Intel Xeon)."]}